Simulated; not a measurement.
{"series": "Capture at the levels of Al_Hf–Y_Zr in Hf₀.₅Zr₀.₅O₂ in hafnia's polar orthorhombic form, with Hf and Zr in alternate (001) planes", "what_changes": "the charge", "about": "These values are gathered from the members' own records, and the series may have further members that aren't given here. A pair of members is compared in the methods that have both. The methods disagree on it if two put it in opposite orders, each by more than any stated margin, and it's otherwise too close to tell if one is within that margin. Signs are counted likewise. A percentage is null where the mean size is within the margin. Agreement between methods doesn't show that they're right.", "quantities": [{"quantity": "the level above the valence band, in eV", "methods_and_checks": ["DFT, in supercells of 120 to 224 sites, with the screened hybrid HSE06, r²SCAN with 1/ε∞ of exact exchange (DD-r²SCAN), the middle-range hybrid HISS and plain r²SCAN. Each has its own band edges and its own curves, along the line between the two charges' minima. A small v is a vacancy. HSE06's levels passed their lab check, missing 55 measured ones, mostly in Si, Ge and GaN, by 0.13 eV on average (10% of the gap), while HISS's and r²SCAN's failed it. HSE06's differences within a host missed by 0.14 eV, nearly their own mean size, its only three in oxides were about 0.4 eV too shallow, and no gate oxide or silicon nitride was checked."], "members": [{"member": "(0/-1)", "note": "-1 is never the stable charge. Its own record has further notes.", "HSE06": 1.73, "DD-r²SCAN": 1.85, "HISS": 2.26, "r²SCAN": 0.65}, {"member": "(-1/-2)", "note": "-1 is never the stable charge.", "HSE06": 1.26, "DD-r²SCAN": 1.69, "r²SCAN": 0.58}], "agreement": {"margin": 0.03, "all methods": {"on_each_member's_sign": {"disagree": 0}, "on_each_pair's_order": {"disagree": 0}}, "DD-r²SCAN against HSE06": {"on_each_member's_sign": {"disagree": 0}, "on_each_pair's_order": {"disagree": 0}, "mean_difference": 0.275, "mean_absolute_difference_as_percent_of_the_mean_size": 18.4, "mean_absolute_difference_in_changes_between_members_as_percent_of_their_mean_size": 66.0}, "r²SCAN against HSE06": {"on_each_member's_sign": {"disagree": 0}, "on_each_pair's_order": {"disagree": 0}, "mean_difference": -0.88, "mean_absolute_difference_as_percent_of_the_mean_size": 58.9, "mean_absolute_difference_in_changes_between_members_as_percent_of_their_mean_size": 85.1}}}, {"quantity": "the mean of the two charges' relaxation energies, in eV", "methods_and_checks": ["DFT, in supercells of 120 to 224 sites, with the screened hybrid HSE06, r²SCAN with 1/ε∞ of exact exchange (DD-r²SCAN), the middle-range hybrid HISS and plain r²SCAN. Each has its own band edges and its own curves, along the line between the two charges' minima. A small v is a vacancy. These missed their lab check: 20 in HSE06, mostly in GaN, were too large by 0.17 eV on average (53% of their mean), as an offset and not a factor, though changes within a host were good to 28%."], "members": [{"member": "(0/-1)", "note": "-1 is never the stable charge. Its own record has further notes. HSE06's, DD-r²SCAN's, HISS's and r²SCAN's rest on an extended curve. In r²SCAN the relaxation energy of Al_Hf–Y_Zr(0) is from a calculated point that the curves leave out, where the carrier has partly spread.", "HSE06": 3.58, "DD-r²SCAN": 3.72, "HISS": 4.28}, {"member": "(-1/-2)", "note": "-1 is never the stable charge. HSE06's and r²SCAN's rest on an extended curve.", "HSE06": 1.39, "DD-r²SCAN": 1.46, "r²SCAN": 1.14}]}, {"quantity": "the classical barrier to capturing an electron, in eV, where the level is in the gap and the curves give one under 2.5", "methods_and_checks": ["DFT, in supercells of 120 to 224 sites, with the screened hybrid HSE06, r²SCAN with 1/ε∞ of exact exchange (DD-r²SCAN), the middle-range hybrid HISS and plain r²SCAN. Each has its own band edges and its own curves, along the line between the two charges' minima. A small v is a vacancy. These missed their lab check: half of 16 in HSE06 were 0.12 to 2.3 eV where the measured activation energy is under 0.09, so a high one doesn't show that the real capture is slow."], "members": [{"member": "(0/-1)", "note": "-1 is never the stable charge. Its own record has further notes. HSE06's, DD-r²SCAN's, HISS's and r²SCAN's rest on an extended curve.", "HSE06": 0.02, "DD-r²SCAN": 0.0, "HISS": 0.04, "r²SCAN": 0.0}, {"member": "(-1/-2)", "note": "-1 is never the stable charge."}]}, {"quantity": "the classical barrier to capturing a hole, in eV, where the level is in the gap and the curves give one under 2.5", "methods_and_checks": ["DFT, in supercells of 120 to 224 sites, with the screened hybrid HSE06, r²SCAN with 1/ε∞ of exact exchange (DD-r²SCAN), the middle-range hybrid HISS and plain r²SCAN. Each has its own band edges and its own curves, along the line between the two charges' minima. A small v is a vacancy. These missed their lab check: half of 16 in HSE06 were 0.12 to 2.3 eV where the measured activation energy is under 0.09, so a high one doesn't show that the real capture is slow."], "members": [{"member": "(0/-1)", "note": "-1 is never the stable charge. Its own record has further notes."}, {"member": "(-1/-2)", "note": "-1 is never the stable charge. HSE06's, DD-r²SCAN's and r²SCAN's rest on an extended curve.", "HSE06": 0.0, "DD-r²SCAN": 0.03, "r²SCAN": 0.05}]}]}